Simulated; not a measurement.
{"formula": "Nb6IrSb", "space_group": "Pm-3", "property": "Bader charges", "method": {"name": "r²SCAN, with Bader's analysis of the density", "program": "our DFT code", "known_error": "In our tests on over 100 crystals, our DFT code's and VASP's mean charges of an element differed by 0.01 e in the median, and by about 0.3 e at most, in perchlorates, where our DFT code's match a calculation with all the electrons."}, "notes": ["A Bader charge is not an oxidation state: in a salt it's usually smaller, and in an alloy it also counts how the atoms share the space.", "Our own script averages the atoms' charges, and gives any maximum of the density on a bond between two like atoms of a non-metal or metalloid to those atoms.", "Electrons between the atoms, as in an electride, count as an atom's unless the density has a maximum there.", "The values leave out spin–orbit coupling."], "values": {"mean_charges_e": {"Nb": 0.56, "Ir": -2.13, "Sb": -1.21}, "mean_basin_volumes_Å3": {"Nb": 15.8, "Ir": 23.9, "Sb": 23.0}}, "structure": {"cell": {"a": 5.216}, "sites": [["Nb", "6f", 0.2444, 0, 0.5], ["Ir", "1a", 0, 0, 0], ["Sb", "1b", 0.5, 0.5, 0.5]], "relaxed_in": "r²SCAN", "starting_structure": "a calculated one from the Open Quantum Materials Database"}, "ground_state": {"method": "r²SCAN", "program": "our DFT code", "energy_above_hull_meV_per_atom": 93, "magnetic_order": "none"}, "run_times": {"this_property": ["Our DFT code, r²SCAN single point with Bader charges (8 atoms, 686 k-points): 19 s on 4 vCPUs (Intel Xeon)."]}}